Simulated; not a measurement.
{"formula": "Rb2Pu(PO4)2", "space_group": "P-3", "property": "relaxed structure and formation energy", "method": {"name": "r²SCAN+U (U = 1 eV on Pu)", "program": "dft", "known_error": "On 18 oxides and halides of Np and Pu in our tests, each left out of the fit of its elements' energies, it missed measured formation enthalpies by 0.04 eV per atom on average, but, partly against estimated enthalpies, it put some halides 0.05 to 0.27 too low."}, "notes": ["A learned potential took the relaxation's first steps, and DFT finished it. No distortion of lower symmetry was looked for, except any that an order of spins or orbitals brings, so the crystal may be unstable against one.", "The values with spin–orbit coupling rest on a further run, with no atom moved and the spins started along c. All the others leave it out.", "The hull is built from a list of measured and predicted phases of these elements, in the same method. Most of those were relaxed by a learned potential and then loosely by DFT, which in a few left the potential's cell as it was.", "The energies of the metals with a U, and of O₂, F₂ and Cl₂, each have a shift that is fitted to measured formation enthalpies.", "The density takes Pu's mass number as 244.", "A label such as O1 counts that element's sites, in the structure's order.", "The formation energy is relative to bcc Rb, Pu's fitted energy, black P (measured enthalpies usually start from red P or else from white P, which lies higher) and O₂'s fitted energy.", "Our list of phases has no other structure of this formula, so none was compared.", "The moments on plutonium are the spins alone, without the orbital moment, which opposes the spin and is usually as large or larger. The real moments on plutonium, and their order, may be quite different, or they may vanish.", "Plutonium has no stable isotope, so this crystal is radioactive.", "The formation energy isn't corrected for spin–orbit coupling.", "In our tests on NpO₂ and PuO₂, the gap in r²SCAN+U was 0.9 to 1.4 eV too narrow (against the measured gaps in McCleskey et al., J. Appl. Phys. 113, 013515, 2013).", "r²SCAN+U can choose the wrong magnetic order, or give one to a crystal that really has none."], "caution": "Some of these results are doubtful; see the notes after them.", "values": {"formation_energy_eV_per_atom": -2.803, "energy_above_hull_meV_per_atom": 0, "band_gap_eV": 2.01, "gap_is_direct": false, "least_direct_gap_eV": 2.03, "density_g_per_cm3": 4.2, "volume_Å3_per_atom": 18.38, "magnetic_order": "ferromagnetic", "kind_of_order_is_decided_in_this_method": false, "net_moment_μB_per_formula_unit": 4.0, "band_gap_with_spin_orbit_eV": 2.04, "dimensions_of_bonding": 3, "is_polar": false, "nearest_neighbours_Å": {"P–O": 1.51, "Pu–O": 2.24, "Rb–O": 2.79}, "neighbours": {"Rb": "7 O (1 at 2.79, 3 at 2.99 and 3 at 3.12 Å)", "Pu": "6 O at 2.24 Å [PuO₆ octahedron]", "P": "4 O (1 at 1.51 and 3 at 1.55 Å)", "O1": "1 P at 1.51 Å and 4 Rb (1 at 2.79 and 3 at 3.12 Å)", "O2": "1 P at 1.55 Å, 1 Pu at 2.24 Å and 1 Rb at 2.99 Å"}, "shortest_distances_of_other_pairs_Å": {"Rb–P": 3.44}, "lowest_mixture_of_other_formulas": [{"formula": "RbPO3", "space_group": "P2_1/c", "share_of_atoms": 0.769, "formation_energy_eV_per_atom": -2.535, "structure_is_from": "the Materials Project"}, {"formula": "PuO2", "space_group": "Fm-3m", "share_of_atoms": 0.231, "formation_energy_eV_per_atom": -3.613, "structure_is_from": "the Materials Project"}], "energy_above_that_mixture_meV_per_atom": -19}, "structure": {"cell": {"a": 5.397, "c": 9.471}, "sites": [["Rb", "2d", "1/3", "2/3", 0.3502], ["Pu", "1a", 0, 0, 0], ["P", "2d", "1/3", "2/3", 0.8044], ["O", "2d", "1/3", "2/3", 0.6447], ["O", "6g", 0.0971, 0.3728, 0.8611]], "relaxed_in": "r²SCAN+U (U = 1 eV on Pu)", "before_relaxation": {"source": "a guess, made by putting other elements into another crystal's structure, and relaxing or resizing it with learned potentials", "space_group": "P-3", "cell": {"a": 5.367, "c": 9.477}, "sites": [["Rb", "2d", "1/3", "2/3", 0.3524], ["Pu", "1a", 0, 0, 0], ["P", "2d", "1/3", "2/3", 0.8041], ["O", "2d", "1/3", "2/3", 0.6448], ["O", "6g", 0.0973, 0.3716, 0.8606]]}}, "notes_on_the_results": {"notes": ["Another state ties with parallel spins, which are shown by convention.", "The lowest orders that were compared lie within 1 meV per magnetic atom of each other, so in this method the crystal would order only below about 10 K, if at all, unless other pairs of spins couple more strongly.", "Through its 6 O, Pu shares corners with 6 P. Through its 4 O, P shares corners with 3 Pu. That count leaves out Rb.", "The relaxed crystal is itself among the listed phases, one built by analogy with a form of Rb₂ZrP₂O₈.", "The magnetic order is undecided, since the lowest states are too close to rank with confidence.", "Occupations of the f shells' natural orbitals, out of 1 for each spin, with U = 1 eV on Pu: Pu, majority 0.99 × 4, 0.14, 0.13 × 2 and minority 0.11, 0.09 × 2, 0.04 × 2, 0.03, 0.00. These 5f orbitals are found without spin–orbit coupling, which would mix them, so the real states are combinations of them.", "The electrons with a U may settle in several states, and this is the lowest that a search found in this cell.", "The band gap is indirect, from Γ to M. Both edges of the gap belong to the majority spin. The least direct gap within one spin lies at L."]}, "run_times": {"relaxation_and_ground_state": ["The learned potential PET-OMat, first guess at the structure, which DFT may not use (13 atoms): 9 s on 4 vCPUs (Intel Xeon).", "r²SCAN+U single point, 6 runs (13 atoms, spin-polarised): from 18 s (48 k-points, light settings) to 54 s (48 k-points) on 4 vCPUs, summing to 2.6 min.", "r²SCAN+U single point, 6 runs (spin-polarised): from 16 s (26 atoms, 36 k-points, light settings) to 46 s (26 atoms, 96 k-points) on 16 vCPUs, summing to 2.5 min.", "r²SCAN+U search for the lowest filling of the orbitals, 2 runs (13 atoms, 12 k-points, spin-polarised, light settings): 9 to 16 s each on 4 vCPUs (AMD EPYC).", "r²SCAN+U relaxation (13 atoms, 48 k-points, spin-polarised, 9 steps): 54 s on 16 vCPUs (Intel Xeon).", "r²SCAN+U single point with band energies, 2 runs (13 atoms, 192 k-points, spin-polarised): 16 s (bands at 53 k-points) and 34 s (bands at 27 k-points) on 16 vCPUs.", "r²SCAN+U single point with band energies (13 atoms, 36 k-points, bands at 11 k-points, spin-polarised): 22 s on 4 vCPUs (AMD EPYC).", "r²SCAN+U+SOC single point with band energies (13 atoms, 36 k-points, bands at 11 k-points): 74 s on 16 vCPUs (Intel Xeon).", "Together these used 1.7 vCPU-hours."]}}